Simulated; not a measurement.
{"formula": "CaAl2SiO6", "space_group": "Cc", "property": "point defect", "of": {"defect": "Al on Ca's site"}, "method": {"name": "r²SCAN supercell at one k-point, searched from several starting structures in PBEsol, relaxed in VASP, given its energies by single points in our DFT code, corrected for its size, and set against HSE06's band edges", "program": "VASP 6.6.1 for the supercells' structures, with our DFT code for their energies, our DFT code for the band edges and the permittivity, and pydefect 0.10.1 for the correction", "known_error": "This sort of defect wasn't checked systematically, but donors' levels deeper than 0.1 eV were 0.4 eV from measured ones on average, and anion vacancies' 0.6 eV; formation energies were 0.5 eV off for Schottky and Frenkel pairs, nearly all in halides, and a like calculation of neutral oxygen vacancies was 0.8 eV off. All those tests but the oxygen vacancies' had VASP's energies for the supercells, and not our DFT code's. The cells weren't relaxed again in our DFT code, which would usually change the energies only slightly. A capture's relaxation and emission peak are more sensitive to that."}, "notes": ["Charges from +1 to −1 were calculated, in a supercell of 80 atoms whose images lie 9.6 Å apart. There, at one mean-value k-point, away from Γ, VASP relaxed twelve defect structures with PBEsol, and then, with r²SCAN, the best at each charge that the defect held. A relaxation stops, often at its first step in the second functional, once it is predicted to gain under 4 meV more in the first or 8 meV in the second, and that gain is counted. One that runs out of steps may have up to 50 meV left. The size correction (after Kumagai and Oba) uses a static permittivity of 8.5 to 9.5 by axis.", "The remaining notes are on the crystal's structure and ground state.", "The gap in r²SCAN is typically 20 to 30% too narrow, by our tests."], "caution": "Some of these results are doubtful; see the notes after them.", "structure": {"cell": {"a": 9.631, "b": 8.631, "c": 5.268, "beta": 105.91}, "sites": [["Ca", "4a", 0, 0.1866, 0], ["Al", "4a", 0.0081, 0.4107, 0.5208], ["Al", "4a", 0.2972, 0.402, 0.9695], ["Si", "4a", 0.2223, 0.0963, 0.5418], ["O", "4a", 0.1065, 0.4266, 0.8833], ["O", "4a", 0.1402, 0.2576, 0.4626], ["O", "4a", 0.1626, 0.0111, 0.7714], ["O", "4a", 0.3737, 0.4742, 0.7329], ["O", "4a", 0.3719, 0.2226, 0.0802], ["O", "4a", 0.3973, 0.0898, 0.634]], "relaxed_in": "r²SCAN", "starting_structure": "a calculated one from the Materials Project"}, "values": {"host_band_gap_eV": 6.64, "stable_charges": [1, 0, -1], "transition_levels": [{"charges": "+1/0", "above_valence_band_eV": 4.99, "below_conduction_band_eV": 1.65}, {"charges": "0/-1", "above_valence_band_eV": 5.8, "below_conduction_band_eV": 0.84}], "formation_energy_with_fermi_level_at_valence_band_top_eV": {"+1": -1.83, "0": 3.15, "-1": 8.96}, "formation_energy_with_fermi_level_in_mid_gap_eV": 1.49, "growth_for_these_energies": {"favours_the_defect": "most", "chemical_potentials_from_elements_at_0_K_eV": {"Al": -1.44, "Ca": -2.9}, "in_equilibrium_with": ["the phases into which the crystal would decompose, in its place", "elemental Si", "solid Al₂O₃ from the Materials Project", "solid Ca₃Al₂Si₃O₁₂ from the Materials Project", "solid Al₂SiO₅ from the Materials Project"]}, "opposite_growth": {"chemical_potentials_from_elements_at_0_K_eV": {"Al": -6.62, "Ca": -5.65}, "in_equilibrium_with": ["the phases into which the crystal would decompose, in its place", "O₂ gas at 1000 K and 1 bar", "solid Al₂O₃ from the Materials Project", "solid Ca₃Al₂Si₃O₁₂ from the Materials Project", "solid Ca₂Al₂SiO₇ from the Materials Project"], "adds_to_formation_energy_eV": 2.43}, "unpaired_electrons": {"+1": 0, "0": 1, "-1": 0}, "capture_of_a_carrier": {"charge_before": 0, "captures": "hole", "zero_phonon_line_eV": 4.99, "relaxation_energy_eV": 1.99, "mean_phonon_energy_meV": 49, "huang_rhys_factor": 40.4, "classical_barrier_to_nonradiative_capture_eV": 1.13, "emission_peak_if_radiative_eV": 3.0, "emission_width_at_300_K_eV": 0.86}}, "ground_state": {"method": "r²SCAN", "program": "our DFT code", "energy_above_hull_meV_per_atom": 56, "magnetic_order": "none"}, "notes_on_the_results": {"notes": ["Aligned by the mean electrostatic potential, HSE06's valence-band top lies 0.85 eV below r²SCAN's, and its conduction-band bottom 0.18 eV above r²SCAN's, whose gap is 5.62 eV with the supercell's settings. Unless it is said below, a deep level stays put while those edges move, so its depth changes by that edge's shift.", "The formation energies and levels are from single points in our DFT code with r²SCAN, at the same k-point, on the structures that VASP relaxed: the perfect cell's and the defect's at charges of +1, 0 and −1. The elements' energies are our DFT code's too, as the chemical potentials are. The structures, the spins, the orbitals that decide which states count and the relaxation that follows a capture are VASP's. So are r²SCAN's own gap and band edges above, and the energy by which the perfect crystal traps a carrier, which therefore compares only roughly with the energies here.", "At a charge of +1, it has 5 O at 1.83 to 2.12 Å, where Ca had 8 O at 2.35 to 2.69 Å (of which 3 O are now 2.88 to 3.27 Å away), and lies 0.5 Å off the site. At a charge of 0, with one unpaired electron and 56% of the atoms' spin on one Al, it has 3 O at 1.84 to 1.93 Å, where Ca had 8 O at 2.35 to 2.69 Å (of which 5 O are now 2.76 to 3.12 Å away), and lies 0.6 Å off the site. At a charge of −1, it has 3 O at 1.94 to 2.07 Å, where Ca had 8 O at 2.35 to 2.69 Å (of which 5 O are now 2.96 to 3.09 Å away), and lies 0.5 Å off the site.", "These energies put the crystal 56 meV per atom above its competing phases of other formulas, so it is taken as level with them, which narrows the chemical potentials' range or fixes them.", "At a charge of 0 the defect can capture a hole from the valence-band top, which frees 4.99 eV. The atoms then move, by 5.1 amu^½ Å in mass-weighted distance, and give 1.99 eV to phonons, so the emission peaks at 3.00 eV. Of that relaxation, 0.47 eV is the correction for the cell's size, mostly for the ions' polarisation beyond it. The motion and its forces are only those within the cell. By the forces that set off that motion, the phonons' mean energy is 49 meV, and so the Huang–Rhys factor is 40. That makes the band 0.74 eV wide at half its height in the cold, and 0.86 eV at 300 K. The two states' parabolas cross 1.1 eV up, which is the classical barrier to capture without light. Any error in HSE06's gap passes into these energies. Stiff modes rule the phonons' mean energy, so the Huang–Rhys factor is a lower bound. The hole is taken from its band's edge, though by this method it first traps itself in this crystal, by 1.09 eV, which would lower the zero-phonon line by as much. In our tests in GaN, this method's emission peaks were 0.15 to 0.9 eV too low.", "O₂ is taken as no richer than at 1000 K and 1 bar, and all else is at 0 K. With the Fermi level less than 1.83 eV above the valence-band top its energy is below zero, so it would form until it had pushed the Fermi level back. No growth is in equilibrium with so unstable a crystal. Its own atoms' chemical potentials are on average 0.06 eV higher than those that are used, and one element's may be many times that, which would shift the formation energies, but not the levels.", "Only the nearest neighbours are listed, so longer bonds may be left out. HSE06 often makes so wide a gap too narrow, by a few tenths of an eV or, in the widest, by over 2 eV, so levels may lie further from one edge or both than is given, and one just inside the true gap may be missed. The edges' error also passes into the formation energies of charged states, and of those with a shallow or localised carrier.", "The remaining notes are on the crystal's structure and ground state.", "Another structure of this formula, one from the Materials Project in space group C2, lies 36 meV per atom below the crystal."]}, "run_times": {"this_property": ["Our DFT code, r²SCAN single point (20 atoms, 45 k-points): 17 s on 4 vCPUs (Intel Xeon).", "Our DFT code, HSE06 single point with band energies (20 atoms, 30 k-points, bands at 1 k-point): 30 s on 16 vCPUs (AMD EPYC).", "Our DFT code, r²SCAN single point with band energies (20 atoms, 90 k-points, bands at 4 k-points): 17 s on 4 vCPUs (Intel Xeon).", "Our DFT code, r²SCAN DFPT Γ-point phonons, permittivity and Born charges with their ground state (20 atoms, 45 k-points, further k-points of its own for the field's response): 30 s on 16 vCPUs (AMD EPYC).", "pydefect, finite-size charge corrections, 12 runs: 2 s each on 4 vCPUs (AMD EPYC), summing to 24 s.", "Our DFT code, r²SCAN single point, 4 runs (80 atoms, 1 k-point): from 21 s (charged cell) to 39 s (spin-polarised) on 4 vCPUs (Intel Xeon), summing to 1.9 min.", "Its runs, timed or not, include those on the perfect crystal, and any on an element, but not those behind its hull of competing phases."]}}